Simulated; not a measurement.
{"formula": "MgPd3Sb", "space_group": "P2/m", "property": "optical response and colour of a metal", "method": {"name": "r²SCAN", "program": "dft", "known_error": "In our tests on 21 metals, its reflectance near 633 nm missed the measured one by 4 percentage points in the median, but by 19 to 28 in copper, TiN and AuAl₂, and in an earlier test by 38 in VN."}, "notes": ["The spectrum is that of independent particles, without local fields or spin–orbit coupling. The free electrons' damping isn't calculated, but taken as 0.1 eV. The transitions between bands are smeared by 0.1 eV, and their lifetimes, which would smooth peaks and dips, are left out.", "A reflectance is a flat surface's at normal incidence, and the colour is that of its mirror reflection in daylight. They and ε are means over polarisations. The film is free-standing and has that mean ε, and the sunlight is AM1.5G. The sphere is far smaller than the wavelength, and a value for a range is a mean over photon energy.", "The lowest plasmon is taken as the first energy at which ε₁ rises through zero with an ε₂ under 2, or under 5 if that zero is sharp."], "structure": {"cell": {"a": 5.449, "b": 4.145, "c": 8.433, "beta": 107.45}, "sites": [["Mg", "2m", 0.1724, 0, 0.8466], ["Pd", "1b", 0, 0.5, 0], ["Pd", "1e", 0.5, 0.5, 0], ["Pd", "2m", 0.3315, 0, 0.1836], ["Pd", "2n", 0.0936, 0.5, 0.3488], ["Sb", "2n", 0.4089, 0.5, 0.6626]], "relaxed_in": "r²SCAN", "starting_structure": "a calculated one from the Alexandria database"}, "values": {"unscreened_plasma_energy_of_free_electrons_eV": 4.13, "least_unscreened_plasma_energy_over_polarisations_eV": 3.5, "polarisation_of_plasmon_and_onset": "in the direction in which the crystal conducts best", "lowest_plasmon_eV": null, "interband_onset_eV": null, "reflectance_percent": {"450 nm": 54, "550 nm": 57, "633 nm": 58, "650 nm": 59}, "permittivity_at_633_nm": {"ε1": -5.4, "ε2": 18}, "interband_ε2": {"0.5 eV": 48, "0.75 eV": 36, "1 eV": 37, "1.25 eV": 33, "1.5 eV": 26, "2 eV": 17, "3 eV": 10, "5 eV": 4.9}, "plasmonic_quality_−ε1/ε2_at_633_nm": 0.3, "colour_CIELAB": {"L*": 80, "a*": 0, "b*": 3, "C*": 3}, "sunlight_absorbed_by_an_opaque_piece_percent": 39, "daylight_through_a_10_nm_film_percent": 26, "width_of_hyperbolic_range_eV": 0.0, "absorption_of_a_small_sphere_in_water_um2_per_um3": {"400 to 700 nm": 20, "700 to 1350 nm": 5.3}, "mean_interband_ε2_from_800_to_2500_nm": 35}, "ground_state": {"method": "r²SCAN", "program": "dft", "energy_above_hull_meV_per_atom": 87, "magnetic_order": "none"}, "notes_on_the_results": {"notes": ["The free electrons' plasma energy is 4.13 eV (4.9 along b, 3.9 at 48° from c and 3.5 at 31° from a). The plasmon is given for light polarised in the direction in which the crystal conducts best. That polarisation's ε₁ first rises through zero at 5.28 eV, but with an ε₂ of 4.1 that is too damped to count as a plasmon. With such a loss a zero counts only if its width is under a fifth of its energy, and this one's width is more than that energy. That polarisation has no plasmon up to 24 eV.", "For light polarised in the direction in which the crystal conducts best, the ε₂ of the transitions between bands is already over 1 at 0.3 eV, the lowest energy that is looked at, so no onset is given.", "At 633 nm, depending on the polarisation, the reflectance runs from 56 to 62%, a contrast of 6 points.", "The absorption of a small sphere of it in water has no strong, clear peak between 0.5 and 5 eV, but rises to 83 μm² per μm³ by 5 eV. The sphere's plasmon needs ε₁ near −3.5 and a small ε₂.", "From 5.29 eV to 8 eV, the highest that is looked at, ε₁ is negative for one polarisation and positive for another, and that is the widest of several such stretches. But to count as hyperbolic it has to be larger in size than ε₂ in both, and no such range is 0.05 eV wide. Within that stretch it comes nearest at 7.49 eV, where ε is −0.67 + 3.4i at 47° from c and 0.60 + 3.0i along b."]}, "run_times": {"this_property": ["r²SCAN single point with independent-particle optics (10 atoms, 320 k-points, 165 bands, k·p interpolation between the k-points): 3.0 min on 4 vCPUs (Intel Xeon)."]}}